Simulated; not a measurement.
{"formula": "CaFeAl3", "space_group": "Pm-3m", "property": "Bader charges", "method": {"name": "r²SCAN, with Bader's analysis of the density", "program": "our DFT code", "known_error": "In our tests on over 100 crystals, our DFT code's and VASP's mean charges of an element differed by 0.01 e in the median, and by about 0.3 e at most, in perchlorates, where our DFT code's match a calculation with all the electrons."}, "notes": ["A Bader charge is not an oxidation state: in a salt it's usually smaller, and in an alloy it also counts how the atoms share the space.", "Our own script averages the atoms' charges, and gives any maximum of the density on a bond between two like atoms of a non-metal or metalloid to those atoms.", "Electrons between the atoms, as in an electride, count as an atom's unless the density has a maximum there.", "The remaining notes are on the crystal's structure and ground state.", "r²SCAN puts the magnetic metals Cr, Fe and Co too low in energy beside many of their compounds, so one that has been made can seem unstable, most of all where that element is among its competing phases.", "r²SCAN can give a metal moments that are too large, or that the real one lacks, and can choose the wrong order."], "values": {"mean_charges_e": {"Ca": 1.31, "Fe": -4.65, "Al": 1.12}, "mean_basin_volumes_Å3": {"Ca": 14.5, "Fe": 37.8, "Al": 13.9}}, "structure": {"cell": {"a": 4.549}, "sites": [["Ca", "1a", 0, 0, 0], ["Fe", "1b", 0.5, 0.5, 0.5], ["Al", "3c", 0, 0.5, 0.5]], "relaxed_in": "r²SCAN", "starting_structure": "a calculated one from the Alexandria database"}, "ground_state": {"method": "r²SCAN", "program": "our DFT code", "energy_above_hull_meV_per_atom": 140, "magnetic_order": "ferromagnetic"}, "run_times": {"this_property": ["Our DFT code, r²SCAN single point with Bader charges (5 atoms, 11×11×11 k-mesh, spin-polarised): 12 s on 4 vCPUs (AMD EPYC)."]}}